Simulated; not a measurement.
{"formula": "Al8SiO14", "space_group": "Pmc2_1", "property": "orbital make-up of the electronic states", "method": {"name": "r²SCAN, with Löwdin's projections of the states", "program": "our DFT code", "known_error": "In our tests on 61 crystals, our DFT code and VASP agreed within 0.05 eV on a centre and 1 point on a share nine times in ten, but another choice of orbitals often changes a share by 10 to 60% of itself, and typically moves a centre by 0.1 eV, or by 0.3 for an early metal's d and 0.7 for a metal's p."}, "notes": ["Our DFT code projects the states on free atoms' orbitals, made orthogonal by Löwdin's method, and our own script averages over energy, so counts and shares are approximate.", "A shell's centre is the mean energy of the middle 80% of its filled states, over all its element's atoms, and its marks are the means around their 10% and 90% points. Its count includes its share of the bonds, so a formally empty shell has one too.", "What a shell has below the lowest energy that is counted, as in the 2s bands of N, O and F, is left out, so its count can be short.", "Energies are from the valence-band top, and states are counted down to −12 eV. A shell may have gaps between its marks, so its centre is a mean and needn't be a level. Weight in a distant band can pull a mark far out, and the centre too.", "The shares of the highest filled and the lowest empty state are means over any states that are degenerate with them. Those within 0.3 eV can differ, since a flatter band nearby can outweigh that state.", "The remaining notes are on the crystal's structure and ground state.", "The gap in r²SCAN is typically 20 to 30% too narrow, by our tests."], "caution": "Some of these results are doubtful; see the notes after them.", "values": {"filled_shells": {"Al 3p": {"electrons_per_atom": 0.7, "centre_eV": -4.11, "lower_mark_eV": -6.2, "upper_mark_eV": -2.0}, "Si 3p": {"electrons_per_atom": 0.9, "centre_eV": -6.62, "lower_mark_eV": -8.3, "upper_mark_eV": -3.7}, "O 2p": {"electrons_per_atom": 5.2, "centre_eV": -3.3, "lower_mark_eV": -6.3, "upper_mark_eV": -1.0}}, "shares_within_0.3_eV_of_the_valence_band_top_percent": {"O 2p": 97, "Al 3p": 1, "the rest": 2}, "shares_within_0.3_eV_of_the_conduction_band_bottom_percent": {"Si 3p": 18, "Al 3p": 8, "O 2p": 6, "the rest": 68}, "shares_of_the_highest_filled_state_percent": {"O 2p": 97, "Al 3p": 1, "the rest": 2}, "shares_of_the_lowest_empty_state_percent": {"Si 3p": 15, "Al 3p": 4, "O 2p": 4, "the rest": 77}}, "structure": {"cell": {"a": 2.938, "b": 7.688, "c": 22.99}, "sites": [["Al", "2a", 0, -0.003, 0], ["Al", "2a", 0, 0.0632, 0.1306], ["Al", "2a", 0, 0.1047, 0.7964], ["Al", "2a", 0, 0.4414, 0.6987], ["Al", "2a", 0, 0.4845, 0.825], ["Al", "2b", 0.5, 0.2684, 0.5858], ["Al", "2b", 0.5, 0.2302, 0.2442], ["Al", "2b", 0.5, 0.2459, 0.9108], ["Si", "2a", 0, 0.3737, 0.0292], ["O", "2a", 0, 0.1611, 0.8708], ["O", "2a", 0, 0.1587, 0.1964], ["O", "2a", 0, 0.2028, 0.5352], ["O", "2a", 0, 0.1802, 0.0597], ["O", "2a", 0, 0.3202, 0.7657], ["O", "2a", 0, 0.3447, 0.6295], ["O", "2a", 0, 0.3165, 0.2896], ["O", "2a", 0, 0.3426, 0.9605], ["O", "2b", 0.5, 0.0059, 0.2797], ["O", "2b", 0.5, 0.0523, 0.6199], ["O", "2b", 0.5, 0.0488, 0.964], ["O", "2b", 0.5, 0.4492, 0.8653], ["O", "2b", 0.5, 0.4409, 0.2008], ["O", "2b", 0.5, 0.4699, 0.0471]], "relaxed_in": "r²SCAN", "starting_structure": "a calculated one from the Materials Project"}, "ground_state": {"method": "r²SCAN", "program": "our DFT code", "energy_above_hull_meV_per_atom": 104, "magnetic_order": "none"}, "notes_on_the_results": {"notes": ["The rest of the states lies in shells that aren't named, such as most elements' outer s, or in no orbital, as between the atoms. At the conduction-band bottom it is so large that the named shells are a poor description."]}, "run_times": {"this_property": ["Our DFT code, r²SCAN single point with density of states (46 atoms, 108 k-points, 456-point k-mesh for the density of states): 2.8 min on 16 vCPUs (AMD EPYC)."]}}